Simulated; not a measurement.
{"formula": "Ba5P2", "space_group": "C2/c", "property": "orbital make-up of the electronic states", "method": {"name": "r²SCAN+rVV10, with Löwdin's projections of the states", "program": "our DFT code", "known_error": "In our tests on 61 crystals, our DFT code and VASP agreed within 0.05 eV on a centre and 1 point on a share nine times in ten, but another choice of orbitals often changes a share by 10 to 60% of itself, and typically moves a centre by 0.1 eV, or by 0.3 for an early metal's d and 0.7 for a metal's p."}, "notes": ["Our DFT code projects the states on free atoms' orbitals, made orthogonal by Löwdin's method, and our own script averages over energy, so counts and shares are approximate.", "A shell's centre is the mean energy of the middle 80% of its filled states, over all its element's atoms, and its marks are the means around their 10% and 90% points. Its count includes its share of the bonds, so a formally empty shell has one too.", "Energies are from the Fermi level, and states are counted down to −17 eV. A shell may have gaps between its marks, so its centre is a mean and needn't be a level. Weight in a distant band can pull a mark far out, and the centre too.", "Densities of states are of both spins, and are converged to about 5%, except beside narrow peaks and in dips. Those at the Fermi level are averaged over about 0.1 eV, so beside a steep edge they take in its tail.", "The rest of the states lies in shells that aren't named, such as most elements' outer s, or in no orbital, as between the atoms. Most metals' empty p shells aren't projected on, so their neighbours' counts and shares take in part of that weight.", "The empty d shell of Ba is projected on for the shares, and not for the counts.", "The d shell of Ba is wide enough to take in part of the neighbours' states, so its weight at the Fermi level can be too high.", "These states are calculated without spin–orbit coupling, which would split Ba 5p."], "caution": "The crystal's structure or ground state is in some doubt; see the notes after the results.", "values": {"filled_shells": {"Ba 5p": {"electrons_per_atom": 6.0, "centre_eV": -14.51, "lower_mark_eV": -15.0, "upper_mark_eV": -14.2}, "P 3p": {"electrons_per_atom": 4.9, "centre_eV": -2.34, "lower_mark_eV": -2.9, "upper_mark_eV": -1.8}}, "states_at_the_fermi_level_per_eV_per_atom": 0.52, "mean_states_per_eV_per_atom_in_ranges_from_the_fermi_level": {"−1.5 to 0 eV": 0.37, "−0.3 to 0 eV": 0.28, "0 to 0.3 eV": 0.77, "0 to 1.5 eV": 1.16}, "shares_at_the_fermi_level_percent": {"Ba 5d": 80, "P 3p": 4, "the rest": 16}, "states_at_the_fermi_level_per_eV_per_atom_of_its_element": {"Ba 5d": 0.58, "P 3p": 0.078}}, "structure": {"cell": {"a": 17.63, "b": 7.455, "c": 8.566, "beta": 97.42}, "sites": [["Ba", "4e", 0, 0.0824, 0.25], ["Ba", "8f", 0.0879, 0.3966, 0.9225], ["Ba", "8f", 0.2182, 0.0776, 0.3307], ["P", "8f", 0.1061, 0.1965, 0.59]], "relaxed_in": "r²SCAN+rVV10", "starting_structure": "a calculated one from the Alexandria database"}, "ground_state": {"method": "r²SCAN+rVV10", "program": "our DFT code", "energy_above_hull_meV_per_atom": 35, "magnetic_order": "ferromagnetic", "kind_of_order_is_decided_in_this_method": false}, "notes_on_the_results": {"notes": ["Within 1.5 eV of the Fermi level the density of states, per eV and atom and averaged over about 0.1 eV, is highest (1.45) at +0.85 eV. Within 1.5 eV of the Fermi level it is lowest (0.061) at the lower end of that range.", "The remaining notes are on the crystal's structure and ground state.", "The crystal's strongest bonds, judged by their lengths, formed layers before its relaxation, and now form a three-dimensional network.", "DFT often gives a metal weak moments that the real one lacks, so this one's may not be real."]}, "run_times": {"this_property": ["Our DFT code, r²SCAN+rVV10 single point with density of states, 2 runs (14 atoms, 5×5×5 k-mesh, 800-point k-mesh for the density of states, spin-polarised): 3.4 to 4.1 min each on 16 vCPUs.", "Of these, the runs added for the analysis of the shells (methods run: r²SCAN+rVV10) used 54 vCPU-minutes.", "Of these, the runs added for the analysis of the Fermi level (methods run: r²SCAN+rVV10) used 66 vCPU-minutes.", "A calculation may also rest on runs that weren't added for it."]}}